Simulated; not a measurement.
{"material": "amorphous SiO₂/largely crystalline HfO₂ with an oxide layer of 50% Nb and 50% Ti", "family": "dipole layers between amorphous silica and largely crystalline hafnia", "design": {"dopant": "Nb", "codopant": "Ti", "share": 50}, "added_cations_1e14_per_cm2": {"Nb": 3.63, "Ti": 3.63}, "method": "Learned potentials made this structure. NEP89 quenched the two films, and PET-MAD relaxed them, and then, with every mass set to 25 u, melted the middle of the stack at 5000 K, held it at 3200 K for 4.5 ps, cooled it to 1400 K in 9 ps and then to 100 K, and relaxed it. r²SCAN at 500 eV (PAW, Γ point, dipole correction) then relaxed it for up to 12 steps, towards 0.12 eV/Å. Atoms tagged 0 stayed where the potentials put them, and those tagged 2 moved as one body. The undoped stacks' and crystalline oxides' values were calculated beforehand in the DFT code, with the same PAW files. A threshold shift is the vacuum step of a blank, which is the same stack with a layer of HfO₂, less this stack's.", "check_against_measurements": "This method missed its check: for six elements, differences between mean shifts were 0.32 V off, where 0.25 was allowed and predicting no change gives 0.44. That supports a large change's direction, and not its size. The other quantities are unchecked. No measured shift was compared for Nb. Measured with Ti alone, in other stacks: about +0.25 V for 1 nm of its oxide (Maeng et al., Applied Physics Letters 96, 082905, 2010).", "limits": "There is no silicon channel, gate metal or fixed charge, and the layer was put at the interface by hand. The potentials have no explicit long-range electrostatics. PET-MAD's energies favour large dipoles more than r²SCAN's do, so it probably exaggerates differences between layers. The slab's free faces can set its gap. The melt's height is fixed by an assumed volume for each oxide, which the added thickness mostly repeats.", "note": "This is one small glass. Its step scatters from glass to glass by 0.6 to 1.2 V, depending on the layer, so only the mean of many is a prediction. A state's shares are as the DFT code divides it among the atoms, and another division would give other shares.", "zero_of_the_shifts": "The blank only adds HfO₂ to HfO₂, which should shift nothing, yet its vacuum step lies 0.26 ± 0.05 V from that of the stack with no layer, for an unknown cause. So the zero of these shifts is unsure by about that much, and those from the blank were mostly more negative than the measured ones. This layer's mean shift is negative from the blank and positive from the stack with no layer, so the calculation doesn't show which way it moves a threshold.", "threshold_shift_of_all_cells_V": {"mean": -0.101, "standard_error": 0.06, "cells": 127, "mean_from_the_stack_with_no_layer": 0.162}, "r2SCAN": {"vacuum_step_hafnia_less_silica_eV": -1.028, "slab_gap_eV": 2.626, "highest_filled_state_shares": {"O": 0.95, "Si": 0.0, "Hf": 0.05, "Nb": 0.0, "Ti": 0.0}, "lowest_empty_state_shares": {"O": 0.24, "Si": 0.0, "Hf": 0.03, "Nb": 0.3, "Ti": 0.43}, "threshold_shift_V": -0.338, "largest_force_left_eV_per_angstrom": 0.118, "dopants": {"Nb": {"effective_coordination_number": 4.3, "oxygen_bond_angstrom": 1.897, "share_of_its_oxygens_on_Si": 0.11, "share_of_its_oxygens_on_Hf": 0.56}, "Ti": {"effective_coordination_number": 4.55, "oxygen_bond_angstrom": 1.873, "share_of_its_oxygens_on_Si": 0.28, "share_of_its_oxygens_on_Hf": 0.5}}, "Si_O_Si_bridges": 42, "oxygens_on_one_Si": 12, "O_O_bonds": 0}, "structure_from_the_learned_potentials": {"cell_angstrom": [10.5, 10.5, 29.0], "elements": "O O O O O Si Si O Si Si Si Si O O O O O O Si O O O Si O Si Si O Si Si O O O O O O Si O O O O Si O O O O Si Si Si O O O Si Si Si O O O O O O O Si O O O Si O O Si Si O O Hf O O O Hf Hf O O O O Hf O O Hf O O Hf O Hf O O O Hf O O O O O Hf Hf O O O O O O O Hf O O O O O O O Hf Hf Hf Hf O O O O O Hf O O Hf Hf O O Hf Hf O O Hf Hf O Hf Hf O O Nb O O O O O O O O Nb O O Ti O Nb O O Ti O O O Ti Nb O O Ti", "tags": "00011101110100101100001110110011101000110001010010101100001001111000111112211211212111211122221112222112222221121112112221112222221211211211122111111111111111111111111111", "positions_angstrom": [[0.65, 7.372, 8.457], [7.923, 1.244, 8.685], [8.606, 9.774, 5.672], [2.259, 3.138, 12.86], [4.86, 9.789, 12.081], [8.135, 6.354, 9.717], [7.054, 9.508, 6.115], [6.897, 5.875, 10.671], [8.128, 2.821, 9.057], [5.97, 4.506, 10.779], [3.577, 5.791, 7.047], [3.246, 9.64, 12.221], [9.646, 9.429, 7.98], [1.666, 3.479, 5.12], [8.867, 7.786, 9.981], [0.365, 2.667, 7.218], [1.357, 1.397, 11.105], [2.389, 6.127, 11.176], [6.63, 6.561, 6.85], [2.725, 1.775, 6.742], [2.504, 6.864, 6.448], [7.392, 6.573, 8.295], [2.279, 3.16, 18.048], [2.702, 0.433, 13.06], [9.276, 3.499, 15.095], [6.426, 0.661, 8.423], [5.725, 0.504, 9.868], [10.381, 4.15, 10.438], [10.016, 9.482, 6.412], [9.395, 3.806, 5.348], [9.514, 2.871, 9.917], [9.422, 5.35, 9.859], [6.425, 1.225, 12.495], [0.58, 0.2, 6.229], [9.014, 2.735, 16.496], [1.262, 1.297, 7.232], [8.175, 3.65, 7.661], [7.003, 2.709, 5.421], [6.825, 3.398, 9.894], [4.388, 4.606, 10.307], [0.353, 3.848, 6.072], [1.536, 0.612, 8.66], [5.041, 6.431, 7.139], [2.705, 4.024, 19.309], [3.737, 4.37, 6.302], [0.914, 3.901, 13.347], [5.783, 1.675, 5.731], [3.136, 2.977, 5.736], [8.086, 3.63, 14.062], [4.432, 2.27, 5.004], [2.747, 9.755, 10.667], [7.929, 3.869, 6.074], [2.825, 5.04, 10.02], [1.433, 0.069, 10.159], [6.676, 9.743, 7.688], [6.801, 7.912, 5.945], [5.627, 1.62, 7.365], [6.175, 0.134, 5.289], [7.385, 1.324, 15.048], [0.434, 5.36, 6.688], [0.163, 8.031, 5.995], [10.115, 8.46, 9.185], [0.261, 9.462, 10.286], [5.892, 4.09, 12.319], [2.682, 8.373, 12.979], [0.928, 6.899, 6.901], [2.892, 5.455, 8.479], [7.207, 5.324, 5.963], [5.319, 0.725, 11.411], [2.593, 1.751, 12.121], [4.063, 1.803, 11.402], [1.296, 5.283, 14.156], [9.959, 2.674, 18.385], [1.477, 0.159, 21.984], [10.221, 8.264, 23.994], [6.488, 4.873, 15.979], [5.821, 8.948, 17.173], [3.224, 1.576, 22.467], [7.115, 7.312, 17.648], [3.769, 5.047, 16.28], [6.726, 0.206, 23.938], [3.288, 1.329, 20.299], [10.222, 6.824, 22.47], [8.863, 8.884, 19.066], [10.302, 9.173, 15.171], [8.612, 6.859, 19.321], [4.973, 7.939, 22.18], [2.98, 9.336, 19.954], [1.617, 0.336, 19.837], [9.408, 0.581, 17.726], [4.974, 9.412, 23.569], [8.484, 5.41, 21.984], [3.223, 0.206, 23.94], [8.47, 7.936, 22.182], [0.826, 5.847, 16.374], [6.846, 0.026, 18.127], [4.266, 10.385, 17.763], [6.72, 8.265, 23.997], [4.973, 2.69, 22.177], [6.725, 5.455, 23.939], [4.974, 4.162, 23.567], [1.309, 5.274, 19.977], [2.418, 0.723, 15.716], [10.226, 5.455, 23.944], [3.224, 5.457, 23.942], [3.224, 8.266, 23.994], [8.485, 0.159, 21.984], [1.476, 5.409, 21.985], [10.226, 0.204, 23.942], [9.847, 9.234, 17.156], [6.571, 0.998, 20.433], [8.474, 2.688, 22.182], [4.282, 7.446, 17.705], [10.191, 1.14, 20.231], [5.505, 7.652, 15.487], [1.473, 7.937, 22.183], [9.576, 5.019, 15.65], [2.544, 8.04, 18.493], [3.222, 6.827, 22.469], [6.721, 6.826, 22.47], [1.474, 9.412, 23.569], [6.932, 6.667, 20.362], [3.177, 6.73, 20.187], [4.709, 2.45, 14.827], [4.978, 0.163, 21.984], [10.226, 3.015, 23.991], [8.474, 9.41, 23.569], [6.722, 3.016, 23.993], [1.476, 2.687, 22.18], [1.476, 4.161, 23.569], [8.325, 0.313, 19.728], [3.226, 3.015, 23.993], [5.276, 10.179, 15.397], [5.117, 6.632, 19.552], [6.723, 1.578, 22.468], [10.312, 6.734, 20.337], [8.084, 2.227, 18.838], [8.477, 4.161, 23.568], [4.89, 0.03, 19.805], [5.397, 4.92, 18.571], [6.323, 2.817, 13.717], [10.225, 1.574, 22.467], [4.975, 5.412, 21.983], [1.096, 3.943, 17.183], [4.033, 1.114, 16.091], [9.825, 7.161, 17.04], [8.085, 9.396, 13.201], [8.508, 5.236, 18.067], [2.189, 7.356, 15.945], [1.081, 9.436, 18.208], [1.468, 6.367, 18.249], [0.179, 7.376, 12.885], [8.281, 6.991, 14.758], [9.37, 8.228, 13.898], [1.463, 4.09, 9.983], [1.405, 1.814, 18.389], [2.025, 6.696, 12.838], [0.112, 2.947, 14.373], [7.882, 6.02, 16.444], [10.405, 3.961, 19.769], [3.628, 2.71, 17.306], [7.559, 1.45, 17.088], [5.567, 8.686, 19.394], [7.725, 9.425, 16.016], [10.476, 4.26, 12.066], [6.974, 10.17, 14.54], [3.932, 6.688, 15.428], [3.67, 6.188, 13.688], [6.053, 2.385, 17.122], [5.159, 4.033, 17.082]]}, "structure_after_r2SCAN": {"cell_angstrom": [10.5, 10.5, 29.0], "elements": "O O O O O Si Si O Si Si Si Si O O O O O O Si O O O Si O Si Si O Si Si O O O O O O Si O O O O Si O O O O Si Si Si O O O Si Si Si O O O O O O O Si O O O Si O O Si Si O O Hf O O O Hf Hf O O O O Hf O O Hf O O Hf O Hf O O O Hf O O O O O Hf Hf O O O O O O O Hf O O O O O O O Hf Hf Hf Hf O O O O O Hf O O Hf Hf O O Hf Hf O O Hf Hf O Hf Hf O O Nb O O O O O O O O Nb O O Ti O Nb O O Ti O O O Ti Nb O O Ti", "tags": "00011101110100101100001110110011101000110001010010101100001001111000111112211211212111211122221112222112222221121112112221112222221211211211122111111111111111111111111111", "positions_angstrom": [[0.65, 7.372, 8.457], [7.923, 1.244, 8.685], [8.606, 9.774, 5.672], [2.404, 3.182, 12.716], [4.856, 9.74, 12.077], [8.141, 6.326, 9.713], [7.054, 9.508, 6.115], [6.92, 5.829, 10.684], [8.138, 2.815, 9.054], [6.001, 4.455, 10.824], [3.577, 5.791, 7.047], [3.236, 9.615, 12.2], [9.646, 9.429, 7.98], [1.666, 3.479, 5.12], [8.873, 7.759, 9.977], [0.365, 2.667, 7.218], [1.383, 1.39, 11.089], [2.427, 6.148, 11.094], [6.63, 6.561, 6.85], [2.725, 1.775, 6.742], [2.504, 6.864, 6.448], [7.392, 6.573, 8.295], [2.323, 2.695, 17.864], [2.731, 0.435, 13.018], [9.455, 3.024, 14.94], [6.426, 0.661, 8.423], [5.7, 0.401, 9.823], [10.406, 4.121, 10.411], [10.016, 9.482, 6.412], [9.395, 3.806, 5.348], [9.544, 2.848, 9.88], [9.436, 5.325, 9.856], [6.514, 1.148, 12.352], [0.58, 0.2, 6.229], [9.165, 2.207, 16.304], [1.262, 1.297, 7.232], [8.175, 3.65, 7.661], [7.003, 2.709, 5.421], [6.841, 3.362, 9.911], [4.419, 4.57, 10.333], [0.353, 3.848, 6.072], [1.536, 0.612, 8.66], [5.041, 6.431, 7.139], [2.776, 3.543, 19.127], [3.737, 4.37, 6.302], [1.009, 3.801, 13.26], [5.783, 1.675, 5.731], [3.136, 2.977, 5.736], [8.359, 3.024, 13.803], [4.432, 2.27, 5.004], [2.745, 9.732, 10.646], [7.929, 3.869, 6.074], [2.864, 5.006, 10.006], [1.432, 0.057, 10.151], [6.676, 9.743, 7.688], [6.801, 7.912, 5.945], [5.627, 1.62, 7.365], [6.175, 0.134, 5.289], [7.365, 0.914, 14.987], [0.434, 5.36, 6.688], [0.163, 8.031, 5.995], [10.11, 8.453, 9.184], [0.256, 9.457, 10.283], [5.96, 4.012, 12.369], [2.641, 8.356, 12.957], [0.928, 6.899, 6.901], [2.892, 5.455, 8.479], [7.207, 5.324, 5.963], [5.346, 0.65, 11.365], [2.66, 1.739, 12.054], [4.119, 1.749, 11.335], [1.317, 5.175, 14.108], [10.019, 2.211, 18.24], [1.52, -0.372, 21.811], [10.264, 7.733, 23.822], [6.643, 4.182, 15.648], [5.948, 8.45, 17.032], [3.267, 1.044, 22.295], [7.202, 6.815, 17.506], [3.9, 4.576, 15.928], [6.768, -0.325, 23.766], [3.332, 0.824, 20.129], [10.265, 6.293, 22.298], [8.903, 8.376, 18.935], [10.384, 8.7, 15.065], [8.654, 6.325, 19.14], [5.016, 7.408, 22.008], [3.042, 8.844, 19.745], [1.665, -0.162, 19.667], [9.452, 0.101, 17.588], [5.016, 8.881, 23.396], [8.527, 4.879, 21.812], [3.266, -0.325, 23.768], [8.513, 7.405, 22.01], [0.836, 5.442, 16.252], [6.972, -0.476, 17.919], [4.372, 9.909, 17.605], [6.762, 7.734, 23.824], [5.016, 2.159, 22.004], [6.768, 4.924, 23.767], [5.017, 3.63, 23.395], [1.384, 4.794, 19.813], [2.518, 0.161, 15.616], [10.269, 4.924, 23.772], [3.267, 4.926, 23.769], [3.267, 7.735, 23.822], [8.528, -0.372, 21.812], [1.519, 4.878, 21.812], [10.269, -0.327, 23.769], [9.88, 8.761, 17.038], [6.621, 0.478, 20.246], [8.517, 2.156, 22.009], [4.372, 6.977, 17.522], [10.239, 0.648, 20.066], [5.727, 7.004, 15.409], [1.516, 7.406, 22.011], [9.6, 4.553, 15.524], [2.587, 7.562, 18.259], [3.265, 6.295, 22.297], [6.764, 6.295, 22.298], [1.517, 8.88, 23.397], [6.97, 6.126, 20.18], [3.242, 6.226, 20.003], [4.824, 2.0, 14.735], [5.021, -0.368, 21.811], [10.268, 2.484, 23.819], [8.517, 8.879, 23.397], [6.765, 2.485, 23.821], [1.519, 2.156, 22.008], [1.519, 3.63, 23.396], [8.387, -0.2, 19.576], [3.269, 2.484, 23.821], [5.312, 9.591, 15.234], [5.169, 6.132, 19.356], [6.766, 1.046, 22.296], [10.347, 6.215, 20.168], [8.14, 1.771, 18.684], [8.52, 3.63, 23.396], [4.925, -0.482, 19.652], [5.448, 4.485, 18.234], [6.435, 2.634, 13.682], [10.268, 1.043, 22.295], [5.018, 4.88, 21.81], [1.152, 3.519, 17.02], [4.128, 0.602, 15.94], [9.817, 6.678, 16.917], [8.095, 9.036, 13.064], [8.512, 4.71, 17.857], [2.278, 6.99, 15.975], [1.107, 8.96, 18.063], [1.484, 5.914, 18.118], [0.163, 7.162, 12.687], [8.362, 6.489, 14.578], [9.359, 7.859, 13.792], [1.492, 4.069, 9.969], [1.458, 1.35, 18.226], [2.045, 6.667, 12.756], [0.39, 2.696, 14.264], [7.879, 5.522, 16.233], [10.469, 3.49, 19.611], [3.638, 2.255, 17.07], [7.632, 1.022, 16.971], [5.652, 8.191, 19.224], [7.809, 8.918, 15.785], [10.511, 4.178, 12.04], [7.004, 9.777, 14.41], [4.014, 6.305, 15.343], [3.667, 6.109, 13.554], [6.049, 1.851, 17.083], [5.218, 3.489, 16.815]]}, "run_times": ["melt and quench of 2 cells with the learned potential PET-MAD, 64 runs (170 atoms): 3,146 to 6,176 s each on 4 vCPUs (AMD EPYC, Intel Xeon).", "r²SCAN relaxation, 128 runs (170 atoms): 121 to 944 s each on 16 vCPUs (AMD EPYC, Intel Xeon).", "HSE06 single point, 4 runs (170 atoms): 525 to 1,645 s each on 16 vCPUs (AMD EPYC, Intel Xeon)."]}